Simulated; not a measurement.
{"formula": "CdSnP2", "space_group": "I-42d", "property": "relaxed structure and ground state", "method": {"name": "PBE+D3", "program": "dft", "in_general": "The crystal is relaxed with density functional theory in a plane-wave PAW code, using PBE+D3, with spin. That is PBE, a GGA functional, with the D3(BJ) correction for dispersion forces. DFT starts from a learned potential's guess (PET-MAD or PET-OMat) where that lies near the starting structure, and from the starting structure too where the guess goes far. A few collinear magnetic orders are tried wherever a moment survives, and the relaxation keeps the starting symmetry unless such an order lowers it. All this is at 0 K, for perfectly ordered crystals, without zero-point energy, spin–orbit coupling or a Hubbard U."}, "values": {"volume_Å3_per_atom": 25.21, "density_g_per_cm3": 4.83, "formation_energy_eV_per_atom": -0.074, "band_gap_eV": 0.42, "least_direct_gap_eV": 0.42, "magnetic_order": "none"}, "structure": {"cell": {"a": 5.906, "c": 11.567}, "sites": [["Cd", "4a", 0, 0, 0], ["Sn", "4b", 0, 0, 0.5], ["P", "8d", 0.2551, 0.25, 0.125]], "relaxed_in": "PBE+D3", "starting_structure": "a calculated one from the Materials Project", "before_relaxation": {"space_group": "I-42d", "cell": {"a": 5.931, "c": 11.618}, "sites": [["Cd", "4a", 0, 0, 0], ["Sn", "4b", 0, 0, 0.5], ["P", "8d", 0.2582, 0.25, 0.125]]}}, "notes_on_the_results": {"notes": ["Relaxed CdSnP₂: space group I-42d, 8 atoms in the primitive cell, 25.21 Å³ per atom, 4.83 g/cm³", "Neighbours: Cd has 4 P at 2.56 Å [CdP₄ tetrahedron]. Sn has 4 P at 2.52 Å [SnP₄ tetrahedron]. P has 2 Sn at 2.52 Å and 2 Cd at 2.56 Å.", "Formation energy: −0.074 eV per atom, from hcp Cd (space group P6_3/mmc), white Sn (space group I4_1/amd; PBE+D3 puts this form 49 meV per atom lower than grey Sn) and black P (space group Cmce; measured enthalpies start from red P or else from white P, which lies higher).", "Magnetism: no moments survive from a start with parallel spins.", "Band gap (PBE+D3): 0.42 eV, direct, at Γ."]}, "run_times": {"this_calculation": ["PBE+D3 single point, 3 runs (8 atoms): from 4 s (200 k-points) to 8 s (75 k-points, spin-polarised) on 4 vCPUs (AMD EPYC), summing to 18 s.", "PBE+D3 relaxation (8 atoms, 5×5×5 k-mesh, 4 steps): 13 s on 4 vCPUs (AMD EPYC).", "PBE+D3 single point with band energies, 2 runs (8 atoms, 147 k-points): 4 s (bands at 3 k-points) and 14 s (bands at 70 k-points) on 4 vCPUs (AMD EPYC).", "s-dftd3, D3 dispersion energies at several volumes (8 atoms): 2 s on 4 vCPUs (AMD EPYC).", "Together these used 3.4 vCPU-minutes."]}}